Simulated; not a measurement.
{"formula": "Tl2BeSnS4", "space_group": "I-4", "property": "relaxed structure and formation energy", "method": {"name": "r²SCAN+rVV10", "program": "our DFT code"}, "notes": ["A learned potential took the relaxation's first steps, and DFT finished it. No distortion of lower symmetry was looked for, except any that an order of spins or orbitals brings, so the crystal may be unstable against one.", "The values with spin–orbit coupling rest on a further run, with no atom moved. All the others leave it out. In our tests on six compounds, our DFT code and VASP differed by 0.01 eV per atom on average in the coupling's effect on the formation energy.", "The hull is built from a list of measured and predicted phases of these elements, in the same method. Most of those were relaxed by a learned potential and then loosely by DFT, which in a few left the potential's cell as it was.", "Without spin–orbit coupling, which lowers free atoms of Tl, Pb, Bi and Po, the cohesive energy is too high.", "A label such as Tl1 counts that element's sites, in the structure's order.", "Our list of phases has no other structure of this formula, so none was compared.", "The gap in r²SCAN+rVV10 is typically 20 to 30% too narrow, by our tests.", "With spin–orbit coupling a gap in r²SCAN+rVV10 is usually too narrow, so it needn't be nearer the real one than the gap without."], "values": {"formation_energy_eV_per_atom": -0.625, "energy_above_hull_meV_per_atom": 73, "cohesive_energy_eV_per_atom": 3.67, "band_gap_eV": 2.06, "gap_is_direct": false, "least_direct_gap_eV": 2.45, "density_g_per_cm3": 5.67, "volume_Å3_per_atom": 24.35, "magnetic_order": "none", "formation_energy_with_spin_orbit_eV_per_atom": -0.584, "band_gap_with_spin_orbit_eV": 1.78, "least_direct_gap_with_spin_orbit_eV": 2.24, "dimensions_of_bonding": 3, "is_polar": false, "nearest_neighbours_Å": {"Be–S": 2.12, "Sn–S": 2.41, "Tl–S": 3.12}, "neighbours": {"Tl1": "8 S (4 at 3.17 and 4 at 3.70 Å)", "Tl2": "8 S (4 at 3.12 and 4 at 3.61 Å)", "Be": "4 S at 2.12 Å [BeS₄, with angles of 100 and 130°]", "Sn": "4 S at 2.41 Å [SnS₄ tetrahedron, angles 103 to 124°]", "S": "1 Be at 2.12 Å, 1 Sn at 2.41 Å and 4 Tl (2 at 3.12 to 3.17 and 2 at 3.61 to 3.70 Å)"}, "lowest_mixture_of_other_formulas": [{"formula": "Tl2SnS3", "space_group": "Pnma", "share_of_atoms": 0.75, "formation_energy_eV_per_atom": -0.519, "structure_is_from": "our own calculations"}, {"formula": "BeS", "space_group": "F-43m", "share_of_atoms": 0.25, "formation_energy_eV_per_atom": -1.237, "structure_is_from": "the Materials Project"}], "energy_above_that_mixture_meV_per_atom": 73}, "structure": {"cell": {"a": 6.933, "c": 8.106}, "sites": [["Tl", "2a", 0, 0, 0], ["Tl", "2c", 0, 0.5, 0.25], ["Be", "2b", 0, 0, 0.5], ["Sn", "2d", 0, 0.5, 0.75], ["S", "8g", 0.1513, 0.2328, 0.6098]], "relaxed_in": "r²SCAN+rVV10", "before_relaxation": {"source": "a calculated one from the Alexandria database", "space_group": "I-4", "cell": {"a": 6.958, "c": 8.508}, "sites": [["Tl", "2a", 0, 0, 0], ["Tl", "2c", 0, 0.5, 0.25], ["Be", "2b", 0, 0, 0.5], ["Sn", "2d", 0, 0.5, 0.75], ["S", "8g", 0.1481, 0.2324, 0.6088]]}}, "notes_on_the_results": {"notes": ["Through its 8 S, Tl1 shares faces with 4 Tl, edges with 2 Be and 4 Sn, and corners with 12 Tl and 4 Be. Through its 8 S, Tl2 shares faces with 4 Tl, edges with 4 Be and 2 Sn, and corners with 12 Tl and 4 Sn. Through its 4 S, Be shares edges with 6 Tl, and corners with 4 Tl and 4 Sn. Through its 4 S, Sn shares edges with 6 Tl, and corners with 4 Tl and 4 Be.", "The formation energy is relative to hcp Tl, hcp Be, grey Sn and orthorhombic S₈.", "The Tl₂SnS₃ in the mixture lies 18 meV per atom below a measured form, which is in space group C2/m (COD 1540278).", "No moments survive from a start with parallel spins.", "The band gap is indirect, from a point near k = (0, 0, 0.73) to a point near k = (0.39, 0.33, 0.46). The least direct gap lies at a point near k = (0, 0, 0.81). Here k is in the reciprocal axes of the conventional cell."], "on_the_method": {"known_error": "On compounds with a large volume per atom in our tests, it missed measured formation enthalpies by 0.06 eV per atom and volumes by 1.7% on average. Its competing phases and elements may have used any of our builds. Put on one zero, their energies agreed within 0.13 meV per atom in nine of ten, but about one magnetic run in fifty ended in another state."}}, "run_times": {"relaxation_and_ground_state": ["The learned potential PET-MAD, first guess at the structure, which DFT may not use (8 atoms): 19 s on 4 vCPUs (Intel Xeon).", "Our DFT code, r²SCAN+rVV10 single point, 2 runs (8 atoms): 7 s (3×3×3 k-mesh) and 16 s (4×4×4 k-mesh, spin-polarised) on 4 vCPUs (Intel Xeon).", "Our DFT code, r²SCAN+rVV10 relaxation (8 atoms, 4×4×4 k-mesh, 7 steps): 25 s on 4 vCPUs (Intel Xeon).", "Our DFT code, r²SCAN+rVV10 relaxation (8 atoms, 192 k-points, 4 steps): 14 s on 16 vCPUs (Intel Xeon).", "Our DFT code, r²SCAN+rVV10 single point with band energies, 3 runs (8 atoms, 4×4×4 k-mesh): from 14 s (bands at 15 k-points) to 21 s (bands at 56 k-points) on 4 vCPUs (Intel Xeon), summing to 54 s.", "Our DFT code, r²SCAN+rVV10+SOC single point with band energies, 2 runs (8 atoms, 3×3×3 k-mesh): 7 s (with a search for the band edges over many further k-points) and 11 s (bands at 12 k-points) on 16 vCPUs (Intel Xeon).", "Together these used 17 vCPU-minutes."]}}